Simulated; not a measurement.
{"formula": "YMg6Hf", "space_group": "Cmmm", "property": "electric field gradients and quadrupole couplings", "method": {"name": "r²SCAN", "program": "dft", "known_error": "In our tests on 74 crystals, 83 quadrupole couplings of various elements lay typically 10% from the measured ones, and within 25% four times in five, though small ones can be far off."}, "notes": ["The gradients are for atoms at rest. Vzz is the tensor's principal value of largest size. A coupling is the size of eQVzz/h, for the isotope's tabulated quadrupole moment Q (Stone, IAEA, INDC(NDS)-0833, 2021). A site's number counts its element's sites in the structure's order.", "Spin–orbit coupling is left out, which can move the gradients at and beside Hf. In our tests it moved some heavy elements' by next to nothing, and Bi's in Bi₂Se₃ by over half."], "caution": "Some of these results are doubtful; see the notes after them.", "structure": {"cell": {"a": 7.794, "b": 9.788, "c": 4.882}, "sites": [["Y", "2a", 0, 0, 0], ["Mg", "4e", 0.25, 0.25, 0], ["Mg", "4h", 0.2595, 0, 0.5], ["Mg", "4j", 0, 0.2563, 0.5], ["Hf", "2b", 0.5, 0, 0]], "relaxed_in": "r²SCAN", "starting_structure": "a calculated one from the Alexandria database"}, "values": {"sites": {"Y": {"Vzz_1e21_V_per_m2": -6.87, "asymmetry": 0.33}, "Mg1": {"Vzz_1e21_V_per_m2": -1.36, "asymmetry": 0.07, "Vzz_axis": "towards a neighbouring Hf", "isotope": "25Mg", "quadrupole_coupling_size_MHz": 6.54, "highest_NQR_line_MHz": 1.96}, "Mg2": {"Vzz_1e21_V_per_m2": -1.06, "asymmetry": 0.53, "Vzz_axis": "along c", "isotope": "25Mg", "quadrupole_coupling_size_MHz": 5.1, "highest_NQR_line_MHz": 1.46}, "Mg3": {"Vzz_1e21_V_per_m2": 1.73, "asymmetry": 0.02, "Vzz_axis": "along a", "isotope": "25Mg", "quadrupole_coupling_size_MHz": 8.31, "highest_NQR_line_MHz": 2.49}, "Hf": {"Vzz_1e21_V_per_m2": -20.5, "asymmetry": 0.22, "isotope": "177Hf", "quadrupole_coupling_size_MHz": 1670, "highest_NQR_line_MHz": 356}}}, "ground_state": {"method": "r²SCAN", "program": "dft", "energy_above_hull_meV_per_atom": 94, "magnetic_order": "none"}, "notes_on_the_results": {"notes": ["At Y and Hf, a coarser mesh of k-points may change the gradient by up to a quarter, or by 0.04 × 10²¹ V/m² where it is small.", "The remaining notes are on the crystal's structure and ground state.", "Learned potentials relaxed some other structures of this formula and put them higher, and DFT didn't calculate them, so one may still be lower."]}, "run_times": {"this_property": ["r²SCAN single point with electric field gradients, 2 runs (8 atoms): 12 s (1,000 k-points) and 21 s (2,016 k-points) on 16 vCPUs (Intel Xeon)."]}}